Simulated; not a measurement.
{"property": "core-level binding energies and their shifts (XPS)", "surface": "amorphous Si₃N₄ with 4.3 F and 4.3 NH per nm²", "species": "WF6 (tungsten hexafluoride), after a reaction on the surface. It is split into F5W (bonded to the surface's N) and F (bonded to the surface's Si). Within the adsorbate 1 W–F bond opened. Within the slab 1 Si–N bond opened.", "structure_from": "r²SCAN+rVV10 in our DFT code relaxed it, after a search with a learned potential. That search was for the whole adsorbate and met this product on the way, so other products may lie lower, and the barrier to it wasn't calculated. In that functional it lies at -1.03 eV from the clean slab and the free adsorbate.", "slab": "The slab was cut from a glass that learned NEP potentials quenched from the melt, and that r²SCAN+rVV10 relaxed to zero stress. Its lower part is held, and the cut bonds there are capped with H. The learned PET-MAD-S 1.6 annealed both the glass and the slab's top, and r²SCAN+rVV10 then chose among several forms. Here its cell has 31 Si, 41 N, 18 H, 11 F and W in all, on 1.16 nm², which makes 0.86 of the added species per nm². This is one patch of 1.2 nm² of one glass, whose sites differ from each other and from other patches'. Its top has tetrahedra that share an edge, which may be unusually reactive. The clean face is metastable, as a rearranged form of a slab of 95 atoms lies about 1.7 eV lower in r²SCAN+rVV10.", "definition": "A binding energy is the energy that takes one electron out of that atom's core shell, with the other electrons relaxed and the nuclei held, as in the main line of an X-ray photoelectron spectrum (XPS). It counts from the clean face's vacuum level, with the substrate's own lines held where they are on the clean face, as spectra are aligned in practice. A measured spectrum counts from the sample's Fermi level, and so lies several eV lower, so it's the distances between the lines here, the substrate's included, that compare with one. A shift is this line less the other, so that a positive one is a higher binding energy. Its initial-state part is the change in the depth of the shell's Kohn–Sham level without a hole, and its final-state part is the rest, which is negative where the hole is better screened. Satellites, multiplets and vibrations are left out.", "method": "Plane-wave PAW DFT in VASP 6.6.1, in r²SCAN, HSE06 and PBEsol, all on that one structure, with a cutoff of 450 eV, real-space projectors, Gaussian smearing of 0.05 eV, the Γ point, and the Coulomb kernel cut off across the vacuum. The PAW files are Si_GW, N_GW, H, F and W_sv_GW. Each energy is the difference of two self-consistent total energies, with and without the hole (ΔSCF). The hole is spherical and has no spin, and the rest of the core is frozen. The runs have no spin. The electron leaves the slab. Our own classical correction turns the thin slab, with a hole in every cell, into a thick solid with one hole. It treats the hole as a charge in a layered dielectric (after Komsa and Pasquarello, Phys. Rev. Lett. 110, 095505, 2013), whose permittivity is the slab's own answer to a field in r²SCAN. With a hole the bands' fillings are held, with few or no empty bands, so VASP's warnings of too few bands and of their order are expected. The energy is minimised until a step gains under 3 meV, or for at most 16 steps (twice, if those still gain over 30), in PBEsol from the ground state's orbitals, and then in each other functional from the last one's. That aims at the state which grows out of the ground state, though where the hole pulls an empty level down, electrons can drift into it. Charges are Bader's, from critic2, and count the hole's own. They're only a rough guide to a shift, since a hole makes its atom's basin swell, and the border between two atoms of one element moves easily. So a species' gain of Bader electrons overstates what the hole draws from the slab, most of all where its atom is bonded to the surface. A bond here is a distance within about 0.4 Å of the sum of two covalent radii.", "scale": "The calculation gives only differences, so each functional is made to match one measured line of each element, which no shift depends on: W 4f7/2 at 31.4 eV from the Fermi level in tungsten (as given by the X-Ray Data Booklet), with HSE06 made to match r²SCAN on a smaller cell of it; F 1s at 694.31 eV in HF gas (as given by Beach, 1985); Si 2p3/2 at 107.1 eV in SiH4 gas (our estimate from the 107.3 eV that Ozaki et al., 2016 give for Si 2p, which we take for the doublet's centre); N 1s at 405.52 eV in NH3 gas (as given by Jana and Herbert, 2023).", "known_errors": "Our lab check was on OH, water and small molecules on oxides, half of them on TiO₂. r²SCAN missed 14 measured shifts between two lines of one element in one sample by 0.30 eV on average, or 11% of their mean size (HSE06 by 0.31 eV and PBEsol by 0.29 eV), and by 1.1 at most, and had the right sign in 14 of the 14 of 0.2 eV or more. It missed 4 distances between lines of unlike elements by 0.34 eV on average, or 0.16% (HSE06 by 0.26 eV and PBEsol by 0.53 eV), and by 0.5 at most. That met our own marks. It had no case like this one, with such a species on this sort of substrate, so these values' errors may be larger. A transition metal's own line in a compound is less sure: r²SCAN missed 6 measured shifts of Ti, Cr, Fe and Co between gases by 0.45 eV on average, or 18% (HSE06 by 0.30 eV). The scale of W is set in a metallic crystal, and carries over to other materials less well. On such scales r²SCAN's binding energies of gases were off from measurements by -0.1 to +0.1 eV for Sn, -1.2 to -0.3 eV for Ti, -1.1 to -0.3 eV for Cr, +0.3 to +0.4 eV for Fe and +0.2 to +0.9 eV for Co (at most 0.3%), and no other element was tested. A distance between such a line and another element's has that error too, and shifts between like compounds should be surer. On the molecules by which we chose the PAW files, r²SCAN's shifts differed on average from those of all-electron PySCF, whose whole core relaxes, by 0.07 eV for W (1%; 4 molecules; 0.03 eV in the final-state part alone), 0.03 eV for F (3%; 8 molecules; 0.01 eV in the final-state part alone), 0.18 eV for Si (7%; 6 molecules; 0.11 eV in the final-state part alone) and 0.04 eV for N (1%; 8 molecules; 0.02 eV in the final-state part alone). In tests on a few insulators and semiconductors, a line moved by 0.03 eV on average and 0.16 at most with the holes twice as far apart, at the same coverage (21 holes, in PBEsol); by 0.03 eV on average and 0.10 at most with a thicker slab (9 holes, in PBEsol); by 0.01 eV on average and 0.08 at most with a finer k-mesh (15 holes, in PBEsol); by 0.03 eV on average and 0.13 at most with a cutoff of 600 eV and exact projectors (9 holes, in r²SCAN). Between our thin slabs of one compound, the distance of the substrate's own lines from each other varies by up to about 0.4 eV (0.7 in SrTiO₃). No shift of a surface species from a free molecule was checked against measurements, and such a one also has the error of the face's vacuum level. The lines are for this coverage, and include the field of the species in the other cells. In three PBEsol tests outside metals, a quarter of the coverage moved a line by 0.14 to 0.37 eV, or 14 to 27% of the species' change to the vacuum level. A line also depends on its structure: bonds 0.02 Å shorter moved one molecule's Hf 4f by 0.22 eV.", "substrate": {"about": "Its own lines are of a hole on one atom near the clean slab's middle, which is only 5 Å under its outermost atoms, moved by their initial-state shifts to the mean of that element's atoms there.", "binding_energy_eV": {"Si 2p3/2": {"r²SCAN": 107.01, "HSE06": 107.09, "PBEsol": 106.86}, "N 1s": {"r²SCAN": 402.81, "HSE06": 402.91, "PBEsol": 402.93}}, "standard_deviation_of_those_atoms'_levels_in_r²SCAN_eV": {"Si": 0.25, "N": 0.38}, "electronic_permittivity_in_the_slab's_middle_in_r²SCAN": 4.1, "change_of_the_vacuum_level_from_the_clean_face's_in_r²SCAN_eV": 0.9}, "lines": [{"line": "W 4f7/2", "atom": "W1", "which_is": "W in F5W, bonded to 5 F, and to N of the surface", "atoms_like_it_with_itself": 1, "bond_lengths_ang": {"F": [1.84, 1.84, 1.85, 1.87, 1.88], "surface N": [1.94]}, "height_over_the_clean_face's_outermost_heavy_atom_ang": 1.1, "binding_energy_eV": {"r²SCAN": null, "HSE06": null, "PBEsol": null}}, {"line": "F 1s", "atom": "F2", "which_is": "F, bonded to Si of the surface", "atoms_like_it_with_itself": 1, "bond_lengths_ang": {"surface Si": [1.6]}, "height_over_the_clean_face's_outermost_heavy_atom_ang": -0.5, "binding_energy_eV": {"r²SCAN": 691.19, "HSE06": 691.13, "PBEsol": 691.11}, "shifts": [{"from": "free WF6's F bonded to W", "eV": {"r²SCAN": -2.2, "HSE06": -2.32, "PBEsol": -2.23}, "initial-state_part_in_r²SCAN_eV": -1.61, "final-state_part_in_r²SCAN_eV": -0.59}], "in_r²SCAN": {"bader_charge_without_and_with_the_hole_e": [-0.86, -0.04], "species'_gain_of_bader_electrons_with_the_hole": 0.07, "correction_for_the_hole's_images_already_included_eV": 2.4}}, {"line": "F 1s", "atom": "F3", "which_is": "F in F5W, bonded to W", "atoms_like_it_with_itself": 5, "bond_lengths_ang": {"W": [1.84]}, "height_over_the_clean_face's_outermost_heavy_atom_ang": 1.5, "doubt": "Its energy was slow to settle, probably as electrons drifted into a level that the hole pulls down. So every functional's value may include some or all of that transfer, and a measured line may be split, or lie higher. ", "binding_energy_eV": {"r²SCAN": 690.7, "HSE06": 690.75, "PBEsol": 690.68}, "shifts": [{"from": "free WF6's F bonded to W", "eV": {"r²SCAN": -2.69, "HSE06": -2.7, "PBEsol": -2.67}, "initial-state_part_in_r²SCAN_eV": -1.31, "final-state_part_in_r²SCAN_eV": -1.38}], "in_r²SCAN": {"bader_charge_without_and_with_the_hole_e": [-0.57, 0.06], "species'_gain_of_bader_electrons_with_the_hole": 0.3, "range_of_the_like_atoms'_initial-state_shifts_from_this_one_eV": [-0.44, 0.48], "correction_for_the_hole's_images_already_included_eV": 2.72}}, {"line": "Si 2p3/2", "atom": "Si4", "which_is": "surface Si bonded to 3 N, and to F of the species", "atoms_like_it_with_itself": 1, "bond_lengths_ang": {"N": [1.7, 1.7, 1.71], "species F": [1.6]}, "height_over_the_clean_face's_outermost_heavy_atom_ang": -2.1, "binding_energy_eV": {"r²SCAN": 107.23, "HSE06": 107.31, "PBEsol": 107.05}, "shifts": [{"from": "the substrate's own line", "eV": {"r²SCAN": 0.22, "HSE06": 0.22, "PBEsol": 0.19}, "initial-state_part_in_r²SCAN_eV": -0.11, "final-state_part_in_r²SCAN_eV": 0.33}], "in_r²SCAN": {"bader_charge_without_and_with_the_hole_e": [3.13, 3.19], "correction_for_the_hole's_images_already_included_eV": 2.25}}, {"line": "N 1s", "atom": "N5", "which_is": "surface N bonded to H and Si, and to W of the species", "atoms_like_it_with_itself": 1, "bond_lengths_ang": {"H": [1.02], "Si": [1.75], "species W": [1.94]}, "height_over_the_clean_face's_outermost_heavy_atom_ang": 0.0, "binding_energy_eV": {"r²SCAN": 403.51, "HSE06": 403.64, "PBEsol": 403.53}, "shifts": [{"from": "the substrate's own line", "eV": {"r²SCAN": 0.69, "HSE06": 0.73, "PBEsol": 0.6}, "initial-state_part_in_r²SCAN_eV": 0.63, "final-state_part_in_r²SCAN_eV": 0.06}], "in_r²SCAN": {"bader_charge_without_and_with_the_hole_e": [-1.57, -1.37], "correction_for_the_hole's_images_already_included_eV": 2.62}}], "agreement_of_the_functionals": {"shifts_whose_sign_they_agree_on": 4, "shifts_whose_sign_they_disagree_on": 0, "their_mean_span": "0.08 eV, or 6% of the shifts' mean size"}, "clean_face's_top_atoms'_binding_energies_in_r²SCAN_eV": ["F bonded to Si, 0.9 Å deep: 691.57", "N bonded to H and 2 Si, 1.8 Å deep: 403.38", "Si bonded to F and 3 N, 2.2 Å deep: 107.42", "Si bonded to F and 3 N, 1.5 Å deep: 107.99", "Si bonded to 4 N, 3.0 Å deep: 107.02", "N bonded to 3 Si, 3.1 Å deep: 402.11", "N bonded to 3 Si, 2.1 Å deep: 403.18"], "structure": {"about": "In Å, with z along the outward normal. The atoms with lines are numbered, and the rest of the species and the slab's nearest atoms follow.", "cell_ang": [[10.728, 0.0, 0.0], [0.593, 10.854, 0.0], [0.0, 0.0, 22.0]], "atoms": ["W1 0.00 0.00 0.00", "F2 -3.61 0.48 -1.66", "F3 -1.25 -1.30 0.38", "Si4 -3.64 0.82 -3.22", "N5 -1.14 1.07 -1.15", "F 1.48 1.13 -0.27", "F 1.15 -0.91 1.16", "F 0.59 -0.96 -1.47", "F -0.61 1.02 1.40", "H -1.78 1.63 -0.59", "N -2.53 2.05 -3.62", "N -5.28 1.20 -3.45", "N -3.02 -0.55 -4.04", "Si -1.06 1.71 -2.78", "H 2.08 1.51 -2.20", "N -0.37 3.30 -2.52", "N -0.35 0.40 -3.72", "Si -6.27 -0.16 -3.29", "F -1.99 -2.66 -2.02", "Si -5.67 2.67 -4.29", "Si -4.10 -1.88 -4.34", "Si -1.43 -0.54 -4.69", "F -7.18 -0.17 -1.99", "N 1.88 1.65 -3.19", "N -4.37 2.75 -5.44", "N -5.43 -1.62 -3.28", "Si -2.95 3.41 -4.77", "Si 1.33 0.31 -4.18", "H 1.59 -3.52 -3.25", "N 1.61 -1.34 -4.60", "H -5.43 -2.19 -2.44"]}, "run_times": ["the ground state of a slab in VASP, in PBEsol and then r²SCAN and then HSE06, with its answer to a field (102 atoms): 847 s on 16 vCPUs (AMD EPYC).", "a core hole of a slab in VASP, in PBEsol and then r²SCAN and then HSE06, 5 runs (102 atoms): 412 to 837 s each on 16 vCPUs (AMD EPYC, Intel Xeon)."]}